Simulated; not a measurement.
{"series": "V–O pairs in conductors", "what_changes": "the host", "about": "These values are gathered from the members' own records, and the series may have further members that aren't given here. A pair of members is compared in the methods that have both. The methods disagree on it if two put it in opposite orders, each by more than any stated margin, and it's otherwise too close to tell if one is within that margin. Signs are counted likewise. A percentage is null where the mean size is within the margin. Agreement between methods doesn't show that they're right.", "quantities": [{"quantity": "the greatest binding energy among the forms calculated, positive where the two attract, in eV", "methods_and_checks": ["Plane-wave PAW DFT in VASP 6.6.1, at 0 K and with no zero-point energy, in one periodic supercell of the ideal crystal. The learned potential PET-MAD proposed starts, and r²SCAN relaxed them. PBEsol and RPBE are single points on those structures, scaled to each one's own volume, and might themselves prefer others. All three share r²SCAN's corrections for a denser k-mesh and for elastic images. Against five measured pairs of substitutional metals in Cu and Ag, r²SCAN's mean error is 0.03 eV (29%), and it missed our mark on their differences, so close members may be out of order. It binds six measured pairs with interstitial guests in Nb and Ta 8 to 80% too weakly, which met our mark for two interstitials, and missed it for an interstitial with a substitutional guest. Compounds haven't been checked. In three tests in Al and Cu, a larger cell moved r²SCAN's values by 0.001 to 0.08 eV (2 to 60%)."], "members": [{"member": "Cu, with V (in place of Cu) and O (between the sites)", "note": "r²SCAN's are 1.80 Å apart.", "r²SCAN": 1.037, "PBEsol": 1.163, "RPBE": 1.065}, {"member": "Nb, with V (in place of Nb) and O (between the sites)", "note": "r²SCAN's are 1.92 Å apart. Its own record lists doubts.", "r²SCAN": 0.412, "PBEsol": 0.53, "RPBE": 0.462}], "agreement": {"margin": 0.02, "all methods": {"on_each_member's_sign": {"agree": 2, "disagree": 0}, "on_each_pair's_order": {"agree": 1, "disagree": 0}}, "PBEsol against r²SCAN": {"on_each_member's_sign": {"agree": 2, "disagree": 0}, "on_each_pair's_order": {"agree": 1, "disagree": 0}, "mean_difference": 0.122, "mean_absolute_difference_as_percent_of_the_mean_size": 16.8, "mean_absolute_difference_in_changes_between_members_as_percent_of_their_mean_size": 1.3}, "RPBE against r²SCAN": {"on_each_member's_sign": {"agree": 2, "disagree": 0}, "on_each_pair's_order": {"agree": 1, "disagree": 0}, "mean_difference": 0.039, "mean_absolute_difference_as_percent_of_the_mean_size": 5.4, "mean_absolute_difference_in_changes_between_members_as_percent_of_their_mean_size": 3.5}}}, {"quantity": "the binding energy of the closest form calculated (r²SCAN's lowest of any within 0.15 Å of the least distance), positive where the two attract, in eV", "methods_and_checks": ["Plane-wave PAW DFT in VASP 6.6.1, at 0 K and with no zero-point energy, in one periodic supercell of the ideal crystal. The learned potential PET-MAD proposed starts, and r²SCAN relaxed them. PBEsol and RPBE are single points on those structures, scaled to each one's own volume, and might themselves prefer others. All three share r²SCAN's corrections for a denser k-mesh and for elastic images. Against five measured pairs of substitutional metals in Cu and Ag, r²SCAN's mean error is 0.03 eV (29%), and it missed our mark on their differences, so close members may be out of order. It binds six measured pairs with interstitial guests in Nb and Ta 8 to 80% too weakly, which met our mark for two interstitials, and missed it for an interstitial with a substitutional guest. Compounds haven't been checked. In three tests in Al and Cu, a larger cell moved r²SCAN's values by 0.001 to 0.08 eV (2 to 60%)."], "members": [{"member": "Cu, with V (in place of Cu) and O (between the sites)", "note": "r²SCAN's are 1.80 Å apart.", "r²SCAN": 1.037, "PBEsol": 1.163, "RPBE": 1.065}, {"member": "Nb, with V (in place of Nb) and O (between the sites)", "note": "r²SCAN's are 1.92 Å apart. Its own record lists doubts.", "r²SCAN": 0.412, "PBEsol": 0.53, "RPBE": 0.462}], "agreement": {"margin": 0.02, "all methods": {"on_each_member's_sign": {"agree": 2, "disagree": 0}, "on_each_pair's_order": {"agree": 1, "disagree": 0}}, "PBEsol against r²SCAN": {"on_each_member's_sign": {"agree": 2, "disagree": 0}, "on_each_pair's_order": {"agree": 1, "disagree": 0}, "mean_difference": 0.122, "mean_absolute_difference_as_percent_of_the_mean_size": 16.8, "mean_absolute_difference_in_changes_between_members_as_percent_of_their_mean_size": 1.3}, "RPBE against r²SCAN": {"on_each_member's_sign": {"agree": 2, "disagree": 0}, "on_each_pair's_order": {"agree": 1, "disagree": 0}, "mean_difference": 0.039, "mean_absolute_difference_as_percent_of_the_mean_size": 5.4, "mean_absolute_difference_in_changes_between_members_as_percent_of_their_mean_size": 3.5}}}]}